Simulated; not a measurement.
{"title": "2 As (top layer) → As₂(g) + a dimer vacancy, at the two atoms of one dimer (bare As and bare As) on GaAs(001)-c(4×4)β", "sort": "desorption of a group V dimer", "process": "epitaxy on GaAs from the vapour, or its doping, pretreatment or contamination", "equation": "2 As (top layer) → As₂(g) + a dimer vacancy", "surface": "GaAs(001)-c(4×4)β: blocks of three As dimers on a whole layer of As. It is clean. The site is the two atoms of one dimer (As and As), which are bare. That dimer is the middle one of its block.", "series": [{"series": "desorption of a group V dimer, as the face changes (reaction: 2 As (top layer) → As₂(g) + a dimer vacancy; crystal: GaAs; cover of the other sites: none; at the two atoms of one dimer (bare As and bare As))", "what_changes": "the face", "here": "(001)-c(4×4)β"}, {"series": "desorption of a group V dimer, as the crystal changes (reaction: 2 As (top layer) → As₂(g) + a dimer vacancy; face: (001)-c(4×4)β; cover of the other sites: none; at the two atoms of one dimer (bare As and bare As))", "what_changes": "the crystal", "here": "GaAs"}, {"series": "desorption of a group V dimer, as the strain changes (reaction: 2 As (top layer) → As₂(g) + a dimer vacancy; crystal: GaAs; face: (001)-c(4×4)β; cover of the other sites: none; at the two atoms of one dimer (bare As and bare As))", "what_changes": "the strain", "here": "none"}], "method": {"slab": "The slab has 8 atomic layers, and was built at the bulk's r²SCAN+rVV10 lattice constants. Its lowest two layers are held, as is the underside's ending of H on three dangling bonds in four. The top's reconstruction and cover were chosen, and weren't tested against others. For this record DFT relaxed all but the 28 held atoms of the slab's 74 (Ga₂₄As₃₈H₁₂), in a periodic cell of 11.30 by 11.30 Å at 90° (1.28 nm²) that is 25 Å high.", "dft": "Plane-wave PAW DFT in our DFT code, with a cutoff of 510 eV (around which the plane waves fade out), a 2×2 mesh of k-points shifted from Γ by 0.5 and 0.5 of a step, Gaussian smearing of 0.02 eV and a dipole correction. Each gas is one molecule in a box, at the same cutoff. Structures were converged on r²SCAN+rVV10's own forces, to 0.03 eV/Å unless a doubt says otherwise, by our optimiser, in which a learned potential only chooses the next point. Each energy is then a single point with a search for lower electronic states, magnetic ones included. The values in HSE06-D3(BJ), rev-vdW-DF2 and RPBE are such single points on r²SCAN+rVV10's structures, and not those methods' own minima or saddles. RPBE has no dispersion term, so can put a state that dispersion binds, as it does a large adsorbed molecule, far too high.", "search": "Paths were searched with the potential PET-MAD (PET-MAD-S 1.6, learned from r²SCAN without spin), with D3(BJ) added. From 1 choice of reacting atoms it relaxed 80 poses with the bonds half made, tried to climb from 1 of them to saddles, and drove the bonds from 26 other starts, and found 2 paths, repeats included. One of the lowest paths was then tried in DFT. A lower path, or another reaction altogether, may exist.", "zero_point_terms": "They are harmonic, from the vibrations of 16 atoms at and around the reacting bonds, with all the others held. Each is for r²SCAN+rVV10's own states, and needn't suit a method whose value is between others."}, "known_errors": ["This sort of step hasn't been checked against measurements. Where 17 of our saddles' energies from the gas were set against experiments, mostly for small molecules on silicon and metals, r²SCAN+rVV10 was off by 0.38 eV on average (70% of their mean size), and too low in 16. On the same structures the error was 0.30 eV (55%) in rev-vdW-DF2, 0.28 eV (51%) in RPBE.", "In 94 random steps of this kind, a second search with two to four times the tries found a path more than 0.1 eV lower, or one with no barrier, in 6, where barriers averaged 1.0 eV. Six slower ones hadn't ended, and neither search can find a mechanism that wasn't among its routes.", "On our structures, mostly of non-metals, VASP's single points repeated 133 of r²SCAN+rVV10's barriers to 0.008 eV on average (1% of their mean size), and 159 reaction energies to 0.012 eV (1%). A finer k-mesh moved such values by under 0.01 eV on average (under 1%), and by 0.17 eV at most.", "Energies are electronic ones, extrapolated to no smearing, with no zero-point, thermal or entropy terms and no spin–orbit coupling. They hold for this slab and coverage, and the slab's size wasn't varied for this case."], "doubts": ["The two atoms are the first to leave a perfect layer, and leave a vacancy in it. So these values needn't be those that are measured as a whole layer desorbs.", "Some of these results are doubtful; see the notes after them."], "reacting_bonds": {"site_and_mechanism": "the two atoms leave together", "bonds_to_break": ["As4–As10", "As4–As11", "As6–As14", "As6–As12"]}, "outcome": "No saddle was found. The atoms were dragged into the product's bonding, and fell out of it when they were let go. So as far as it was followed, the step needs only the rise to the products apart. The rest of the way to the gas wasn't calculated.", "values": [{"quantity": "rise with no saddle", "definition": "The energy of the products apart less that of the surface before the step. r²SCAN+rVV10 found no saddle on the way. The other methods didn't test for one.", "eV": {"r²SCAN+rVV10": 4.65, "HSE06-D3(BJ)": 5.25, "rev-vdW-DF2": 4.27, "RPBE": 3.61}, "agreement": "The slab's 3 methods with dispersion span 0.98 eV, or 21% of r²SCAN+rVV10's value.", "zero_point_term_to_add_eV": {"r²SCAN+rVV10": -0.05}}, {"quantity": "reaction energy", "definition": "The energy of the products apart less that of the surface before the step. It's negative where the step releases energy. The surface after is the lowest of 6 relaxed forms.", "eV": {"r²SCAN+rVV10": 4.65, "HSE06-D3(BJ)": 5.25, "rev-vdW-DF2": 4.27, "RPBE": 3.61}, "agreement": "The slab's 3 methods with dispersion agree on the sign, and span 0.98 eV, or 21% of r²SCAN+rVV10's value. RPBE, without dispersion, has the same sign as r²SCAN+rVV10.", "zero_point_term_to_add_eV": {"r²SCAN+rVV10": -0.05}}], "states": {"about": "All of these are r²SCAN+rVV10's, unless a key names another method. An atom's number is its place in the cell, and a bonded neighbour is any atom within about 1.3 times the sum of the covalent radii, which at a saddle can be a mere contact. Energies count from the surface before the step, with any arriving gas far away. Bader's charges are left out where their basins were doubtful, and on a slab with covalent bonds between like atoms, where their signs can mislead. Löwdin's are on another scale, and are too positive by the electrons that their orbitals miss, as their mean shows. A slab's gap and edges are those of the whole thin slab at its k-points, surface states and underside included, so they aren't the material's own. Those points omit Γ, so they can overstate even the slab's gap, and serve only to compare states. Where a molecule has no bound empty level, its LUMO is a state of its box. The dipole is the whole cell's, and is positive where its positive end is on top.", "in_order": [{"state": "the surface before the step", "is": "a minimum", "energy_eV": 0.0, "lengths_Å": {"As4–As10": 2.5, "As4–As11": 2.5, "As6–As14": 2.5, "As6–As12": 2.5}, "bonded_neighbours_Å": {"As4": "As10 2.50, As11 2.50, As6 2.57", "As6": "As12 2.50, As14 2.50, As4 2.57", "As10": "Ga20 2.42, Ga18 2.59, As2 2.48, As4 2.50", "As11": "Ga22 2.42, Ga19 2.59, As5 2.48, As4 2.50", "As12": "Ga20 2.42, Ga21 2.59, As3 2.48, As6 2.50", "As14": "Ga22 2.42, Ga16 2.59, As1 2.48, As6 2.50"}, "loewdin_charges_e": {"As4": 0.08, "As6": 0.08, "As10": 0.1, "As11": 0.1, "As12": 0.1, "As14": 0.1, "mean of all atoms": 0.03}, "gap_eV": {"r²SCAN+rVV10": 1.23, "HSE06-D3(BJ)": 1.66}, "band_edges_from_the_vacuum_eV": {"r²SCAN+rVV10": {"highest_filled": -5.29, "lowest_empty": -4.06}, "HSE06-D3(BJ)": {"highest_filled": -5.51, "lowest_empty": -3.84}}, "dipole_e_Å": -0.42}, {"state": "the path's start", "is": "a minimum", "energy_eV": 0.0, "lengths_Å": {"As4–As10": 2.5, "As4–As11": 2.5, "As6–As14": 2.5, "As6–As12": 2.5}}, {"state": "the path's end", "is": "no minimum, but the point to which the atoms were dragged", "energy_eV": 4.53, "lengths_Å": {"As4–As10": 4.08, "As4–As11": 4.08, "As6–As14": 4.07, "As6–As12": 4.07}}, {"state": "the surface after the step", "is": "a minimum", "bonded_neighbours_Å": {"As10": "As2 2.32, Ga18 2.53, Ga20 2.58", "As11": "As5 2.32, Ga19 2.53, Ga22 2.58", "As12": "Ga20 2.44, Ga21 2.47, As3 2.47", "As14": "Ga22 2.44, Ga16 2.47, As1 2.47"}, "loewdin_charges_e": {"As10": -0.02, "As11": -0.02, "As12": -0.08, "As14": -0.08, "mean of all atoms": 0.03}, "gap_eV": {"r²SCAN+rVV10": 0.39, "HSE06-D3(BJ)": 0.73}, "band_edges_from_the_vacuum_eV": {"r²SCAN+rVV10": {"highest_filled": -5.25, "lowest_empty": -4.86}, "HSE06-D3(BJ)": {"highest_filled": -5.42, "lowest_empty": -4.69}}, "dipole_e_Å": -0.38}, {"state": "the leaving gas", "is": "a molecule of As₂", "bonded_neighbours_Å": {"As4": "As6 2.09", "As6": "As4 2.09"}, "loewdin_charges_e": {"As4": 0.06, "As6": 0.06, "mean of all atoms": 0.06}, "homo_lumo_gap_eV": {"r²SCAN+rVV10": 3.47, "HSE06-D3(BJ)": 4.03}}]}, "structures": {"about": "Positions in Å of the reacting groups and the atoms that hold them, with the vacuum along +z. The slab is periodic in its plane, so two bonded atoms may be printed a cell apart. The minima and saddles are r²SCAN+rVV10's.", "the path's start": "As1 5.32 10.74 16.79; As2 8.91 3.49 16.80; As3 10.74 5.32 16.79; As4 6.20 6.20 16.72; As5 3.49 8.91 16.79; As6 8.02 8.02 16.73; As10 7.17 4.41 15.27; As11 4.41 7.17 15.27; As12 9.81 7.06 15.27; As14 7.06 9.81 15.27; Ga16 8.62 11.56 14.17; Ga18 5.60 2.67 14.17; Ga19 2.67 5.60 14.17; Ga20 8.52 5.71 13.74; Ga21 11.56 8.62 14.17; Ga22 5.71 8.52 13.74", "the surface after the step": "As1 5.17 10.82 16.64; As2 9.10 3.45 15.95; As3 10.82 5.17 16.64; As5 3.45 9.10 15.95; As10 7.03 4.40 15.46; As11 4.40 7.03 15.46; As12 9.78 7.17 15.63; As14 7.17 9.78 15.63; Ga16 8.36 0.05 14.13; Ga18 5.70 2.71 14.14; Ga19 2.71 5.70 14.14; Ga20 8.59 5.83 13.99; Ga21 11.35 8.36 14.13; Ga22 5.83 8.59 13.99"}, "notes_on_the_results": {"doubts": ["The program warned of the electronic state or energy of the path's end (changed order)."]}, "run_times": ["relaxations with the learned potential PET-MAD and D3(BJ) (74 atoms): 26 s on 8 vCPUs (AMD EPYC).", "search for the step's paths with the learned potential PET-MAD and D3(BJ) (74 atoms): 737 s on 16 vCPUs (AMD EPYC).", "r²SCAN+rVV10 relaxation in our DFT code, with the learned potential PET-MAD choosing the steps, 7 runs (72 to 74 atoms): 56 to 296 s each on 16 vCPUs (AMD EPYC, Intel Xeon).", "r²SCAN+rVV10 single point in our DFT code, with a search for lower electronic states, 10 runs (72 to 74 atoms): 119 to 492 s each on 16 vCPUs (AMD EPYC, Intel Xeon).", "r²SCAN+rVV10 search for saddles and their ends in our DFT code, with the learned potential PET-MAD choosing the steps (74 atoms): 2,209 s on 16 vCPUs (AMD EPYC).", "r²SCAN+rVV10 relaxation of a molecule in our DFT code, with the learned potential PET-MAD choosing the steps (2 atoms): 19 s on 8 vCPUs (AMD EPYC).", "r²SCAN+rVV10 single point of a molecule in our DFT code, with a search for lower electronic states (2 atoms): 20 s on 8 vCPUs (AMD EPYC).", "rev-vdW-DF2 single point of a molecule in our DFT code, with a search for lower electronic states (2 atoms): 14 s on 8 vCPUs (AMD EPYC).", "RPBE single point of a molecule in our DFT code, with a search for lower electronic states (2 atoms): 9 s on 8 vCPUs (AMD EPYC).", "HSE06-D3(BJ) single point of a molecule in our DFT code, with a search for lower electronic states (2 atoms): 18 s on 8 vCPUs (AMD EPYC).", "rev-vdW-DF2 single point in our DFT code, with a search for lower electronic states, 2 runs (72 to 74 atoms): 100 to 106 s each on 16 vCPUs (AMD EPYC).", "RPBE single point in our DFT code, with a search for lower electronic states, 2 runs (72 to 74 atoms): 70 to 144 s each on 16 vCPUs (AMD EPYC, Intel Xeon).", "HSE06-D3(BJ) single point in our DFT code, with a search for lower electronic states, 2 runs (72 to 74 atoms): 20 to 24 s each on one H200.", "r²SCAN+rVV10 force constants by finite differences in our DFT code, 2 runs (72 to 74 atoms): 1,423 to 1,447 s each on 16 vCPUs (AMD EPYC).", "r²SCAN+rVV10 force constants by finite differences in our DFT code (2 atoms): 22 s on 8 vCPUs (AMD EPYC)."]}